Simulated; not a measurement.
{"formula": "Tb2Ni2Zn", "space_group": "Immm", "property": "optical response and colour of a metal", "method": {"name": "r²SCAN", "program": "our DFT code", "known_error": "In our tests on 21 metals, its reflectance near 633 nm missed the measured one by 4 percentage points in the median, but by 19 to 28 in copper, TiN and AuAl₂, and in an earlier test by 38 in VN."}, "notes": ["The spectrum is that of independent particles, without local fields or spin–orbit coupling. The free electrons' damping isn't calculated, but taken as 0.1 eV. The transitions between bands are smeared by 0.1 eV, and their lifetimes, which would smooth peaks and dips, are left out.", "A reflectance is a flat surface's at normal incidence, and the colour is that of its mirror reflection in daylight. They and ε are means over polarisations. The film is free-standing and has that mean ε, and the sunlight is AM1.5G. The sphere is far smaller than the wavelength, and a value for a range is a mean over photon energy.", "The 4f electrons of Tb are held in the core, so every transition from or to them is missing.", "The lowest plasmon is taken as the first energy at which ε₁ rises through zero with an ε₂ under 2, or under 5 if that zero is sharp. The strongest peak of energy loss can lie far higher. Over 8 eV ε₁ often grazes zero, so the plasmon can be many eV wide, and another zero could have counted. Its energy hasn't been tested against measurement.", "The remaining notes are on the crystal's structure and ground state.", "Tb is calculated as trivalent, with its 4f electrons held in the core, so their moment and levels are left out. Its PAW file is pslibrary's, regenerated with an added f projector that was set by agreement with VASP."], "caution": "The crystal's structure or ground state is in some doubt; see the notes after the results.", "values": {"unscreened_plasma_energy_of_free_electrons_eV": 3.86, "least_unscreened_plasma_energy_over_polarisations_eV": 2.96, "polarisation_of_plasmon_and_onset": "along a", "lowest_plasmon_eV": 13.54, "interband_onset_eV": null, "reflectance_percent": {"450 nm": 55, "550 nm": 54, "633 nm": 55, "650 nm": 55}, "permittivity_at_633_nm": {"ε1": 0.04, "ε2": 21}, "interband_ε2": {"0.5 eV": 44, "0.75 eV": 45, "1 eV": 39, "1.25 eV": 32, "1.5 eV": 23, "2 eV": 21, "3 eV": 14, "5 eV": 5.1}, "colour_CIELAB": {"L*": 79, "a*": 0, "b*": -1, "C*": 1}, "sunlight_absorbed_by_an_opaque_piece_percent": 40, "daylight_through_a_10_nm_film_percent": 22, "width_of_hyperbolic_range_eV": 0.0, "absorption_of_a_small_sphere_in_water_um2_per_um3": {"400 to 700 nm": 15, "700 to 1350 nm": 5.3}, "mean_interband_ε2_from_800_to_2500_nm": 37}, "structure": {"cell": {"a": 4.225, "b": 5.325, "c": 8.07}, "sites": [["Tb", "4i", 0, 0, 0.298], ["Ni", "4g", 0, 0.2677, 0], ["Zn", "2b", 0, 0.5, 0.5]], "relaxed_in": "r²SCAN", "starting_structure": "a calculated one from the Materials Project"}, "ground_state": {"method": "r²SCAN", "program": "our DFT code", "energy_above_hull_meV_per_atom": 0, "magnetic_order_without_4f_moments": "none"}, "notes_on_the_results": {"notes": ["The free electrons' plasma energy is 3.86 eV (5.1 along a, 3.0 along b and 3.2 along c). The plasmon is given for light polarised along a, where the crystal conducts best. That polarisation's ε₁ first rises through zero at 2.13 eV, but with an ε₂ of 13 that is too damped to count as a plasmon. The lowest zero that is sharp, or has little loss, is the plasmon at 13.54 eV.", "For light polarised along a, the ε₂ of the transitions between bands is already over 1 at 0.3 eV, the lowest energy that is looked at, so no onset is given. A clear window, in which it stays under 1 just above the plasmon, is looked for only where the plasmon lies under 5 eV.", "At 633 nm, by axis, ε is −3.6 + 14i along a, 0.89 + 29i along b and 2.8 + 20i along c. Depending on the polarisation, it reflects 54% along a, 59% along b and 52% along c, a contrast of 7 points.", "The absorption of a small sphere of it in water has no strong, clear peak between 0.5 and 5 eV, but rises to 101 μm² per μm³ by 5 eV. The sphere's plasmon needs ε₁ near −3.5 and a small ε₂.", "From 0.44 eV to 1.19 eV, ε₁ is negative for one polarisation and positive for another, and that is the widest of several such stretches. But to count as hyperbolic it has to be larger in size than ε₂ in both, and no such range is 0.05 eV wide. Within that stretch it comes nearest at 0.63 eV, where ε is −37 + 42i along a, 2.5 + 52i along b and 21 + 52i along c.", "The remaining notes are on the crystal's structure and ground state.", "Learned potentials relaxed some other structures of this formula and put them higher, and DFT didn't calculate them, so one may still be lower."]}, "run_times": {"this_property": ["Our DFT code, r²SCAN single point with independent-particle optics (5 atoms, 640 k-points, 48 empty bands): 12 min on 4 vCPUs (AMD EPYC)."]}}